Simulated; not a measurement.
{"formula": "Rb2FeP2O6", "space_group": "C2/m", "property": "magnetic ground state among collinear orders", "method": {"name": "r²SCAN+U (U = 2.5 eV on Fe)", "program": "dft", "known_error": "On oxides and halides with a U in our tests, it told rightly whether a magnet has a net moment or is an antiferromagnet in 158 of 184, missed measured ordered moments by 0.3 μB on average, and gave an order to 10 of 11 that really have none. Its competing phases and elements may have used any of our builds. Put on one zero, their energies agreed within 0.13 meV per atom in nine of ten, but about one magnetic run in fifty ended in another state."}, "notes": ["The moments are spins alone, and a site's is that within a sphere whose radius is about 0.4 of its atom's shortest bond.", "In our tests on oxides, the gap in r²SCAN with a U missed measured ones by 0.5 eV on average, and was about as often too wide as too narrow."], "caution": "Some of these results are doubtful; see the notes after them.", "structure": {"cell": {"a": 9.766, "b": 5.778, "c": 6.461, "beta": 122.26}, "sites": [["Rb", "4i", 0.226, 0, 0.6758], ["Fe", "2a", 0, 0, 0], ["P", "4i", 0.4295, 0, 0.2985], ["O", "4i", 0.2512, 0, 0.2256], ["O", "8j", 0.0239, 0.2787, 0.7795]], "relaxed_in": "r²SCAN+U (U = 2.5 eV on Fe)", "starting_structure": "a calculated one from the Alexandria database"}, "values": {"magnetic_order": "antiferromagnetic", "kind_of_order_is_decided_in_this_method": true, "net_moment_μB_per_formula_unit": 0.0, "site_moments_μB": {"Fe": [3.5, -3.5]}, "list_of_orders": [{"order": "the ground state's order (spins opposed in none of the Fe–Fe pairs at 5.67 Å, all at 6.34 Å and all at 6.46 Å)", "energy_meV_per_magnetic_atom": -2.1}, {"order": "spins opposed in all of the Fe–Fe pairs at 5.67 Å, none at 6.34 Å and all at 6.46 Å", "energy_meV_per_magnetic_atom": -1.5}, {"order": "spins opposed in half of the Fe–Fe pairs at 5.67 Å, half at 6.34 Å and none at 6.46 Å", "energy_meV_per_magnetic_atom": -1.5}, {"order": "spins opposed in all of the Fe–Fe pairs at 5.67 Å, all at 6.34 Å and none at 6.46 Å", "energy_meV_per_magnetic_atom": -1.1}, {"order": "parallel spins", "energy_meV_per_magnetic_atom": 0}]}, "ground_state": {"method": "r²SCAN+U", "program": "dft", "energy_above_hull_meV_per_atom": 41}, "notes_on_the_results": {"notes": ["By their coarse meshes of k-points, the list's energies can be several meV off.", "The lowest calculated mixture of competing phases rests on the fitted energy of Fe, with which that metal's compounds are usually off by 0.1 eV for each of its atoms, and seldom by over 0.3. Alloys and other metal-rich compounds of Fe are left out in r²SCAN+U, and one of them might lower the mixture.", "Spins are parallel out to 5.78 Å, and opposed in all of the Fe–Fe pairs at 6.34 Å and in all at 6.46 Å. The spins form alternating (001) layers, 5.5 Å apart.", "This is the lowest state found from seven collinear starts. The list's distances and energies, per Fe, are from rougher runs with fewer k-points, on the structure relaxed from parallel spins. With the full k-points, and relaxed only where that promised a gain, this state lies 2.0 meV per Fe below parallel spins. Relaxing this order promised next to no gain, so its structure is the one to which the parallel start relaxed. The list leaves out further states, from −0.6 up.", "The electrons with a U may settle in several states, and this is the lowest that a search found in this cell."]}}